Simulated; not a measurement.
{"formula": "Na2MgThTe4", "space_group": "P2/m", "property": "orbital make-up of the electronic states", "method": {"name": "r²SCAN+rVV10, with Löwdin's projections of the states", "program": "our DFT code", "known_error": "In our tests on 61 crystals, our DFT code and VASP agreed within 0.05 eV on a centre and 1 point on a share nine times in ten, but another choice of orbitals often changes a share by 10 to 60% of itself, and typically moves a centre by 0.1 eV, or by 0.3 for an early metal's d and 0.7 for a metal's p."}, "notes": ["Our DFT code projects the states on free atoms' orbitals, made orthogonal by Löwdin's method, and our own script averages over energy, so counts and shares are approximate.", "A shell's centre is the mean energy of the middle 80% of its filled states, over all its element's atoms, and its marks are the means around their 10% and 90% points. Its count includes its share of the bonds, so a formally empty shell has one too.", "Energies are from the valence-band top, and states are counted down to −12 eV, or −17 for Th 6d, Te 5s and Te 5p. A shell may have gaps between its marks, so its centre is a mean and needn't be a level. Weight in a distant band can pull a mark far out, and the centre too.", "The shares of the highest filled and the lowest empty state are means over any states that are degenerate with them. Those within 0.3 eV can differ, since a flatter band nearby can outweigh that state.", "In reality the 5f states of Th are much changed by spin–orbit coupling and by correlation, which are left out, so their figures are only a rough guide.", "The rest of the states lies in shells that aren't named, such as most elements' outer s, or in no orbital, as between the atoms. Most metals' empty p shells aren't projected on, so their neighbours' counts and shares take in part of that weight.", "The d shell of Th is wide enough to take in part of the neighbours' states, so its weight in the filled states can be too high.", "The f shell of Th is empty in the free atom, so its count is mixed in from other states, and its weight in the filled states depends much on the projection.", "r²SCAN puts the empty f levels of Th too low, so their share of the lowest empty states can be too high.", "These states are calculated without spin–orbit coupling, which would split Te 5p, Th 5f and Th 6d.", "The remaining notes are on the crystal's structure and ground state.", "The gap in r²SCAN+rVV10 is typically 20 to 30% too narrow, by our tests.", "With spin–orbit coupling a gap in r²SCAN+rVV10 is usually too narrow, so it needn't be nearer the real one than the gap without."], "structure": {"cell": {"a": 7.56, "b": 4.442, "c": 7.856, "beta": 109.07}, "sites": [["Na", "1a", 0, 0, 0], ["Na", "1e", 0.5, 0.5, 0], ["Mg", "1f", 0, 0.5, 0.5], ["Th", "1g", 0.5, 0, 0.5], ["Te", "2m", 0.2319, 0, 0.7261], ["Te", "2n", 0.2477, 0.5, 0.2586]], "relaxed_in": "r²SCAN+rVV10", "starting_structure": "a calculated one from the Alexandria database"}, "values": {"filled_shells": {"Th 6d": {"electrons_per_atom": 2.4, "centre_eV": null, "lower_mark_eV": null, "upper_mark_eV": -1.0}, "Th 5f": {"electrons_per_atom": 0.6, "centre_eV": -0.97, "lower_mark_eV": -3.4, "upper_mark_eV": -0.3}, "Te 5s": {"electrons_per_atom": 1.8, "centre_eV": -9.99, "lower_mark_eV": -10.5, "upper_mark_eV": -8.9}, "Te 5p": {"electrons_per_atom": 4.9, "centre_eV": -1.56, "lower_mark_eV": -3.0, "upper_mark_eV": -0.4}}, "shares_within_0.3_eV_of_the_valence_band_top_percent": {"Te 5p": 90, "Th 5f": 6, "Th 6d": 2, "the rest": 2}, "shares_within_0.3_eV_of_the_conduction_band_bottom_percent": {"Th 6d": 74, "Te 5p": 9, "Th 5f": 6, "the rest": 10}, "shares_of_the_highest_filled_state_percent": {"Te 5p": 82, "Th 5f": 15, "the rest": 3}, "shares_of_the_lowest_empty_state_percent": {"Th 6d": 81, "Te 5p": 8, "the rest": 11}}, "ground_state": {"method": "r²SCAN+rVV10", "program": "our DFT code", "energy_above_hull_meV_per_atom": 27, "magnetic_order": "none"}, "notes_on_the_results": {"notes": ["Part of Th 6d lies far down, among the s bands, which pull its lower mark down to −9.4 eV, and can pull its centre too, which comes out at −2.80 eV, so neither is given as a value."]}, "run_times": {"this_property": ["Our DFT code, r²SCAN+rVV10 single point with density of states (8 atoms, 96 k-points, 832-point k-mesh for the density of states): 33 s on 16 vCPUs (Intel Xeon)."]}}